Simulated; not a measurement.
{"formula": "PtGeS", "space_group": "Pca2_1", "property": "elastic stiffness", "method": {"name": "r²SCAN, from the stresses under strains of about 1% with the atoms relaxed, at 0 K", "program": "dft", "known_error": "In our tests of r²SCAN on semiconductors and insulators without moments, the bulk modulus was typically 6% from the measured one (167 crystals), and the shear modulus 4%, mostly too high (57)."}, "notes": ["The constants are the independent ones, in Voigt's notation, with x along a and y in the plane of a and b.", "The first three moduli are a polycrystal's, as Hill's means of Reuss's and Voigt's bounds, and they give the sound speeds and the Debye temperature. The hydrostatic bulk modulus is a single crystal's, in the limit of zero pressure. The minimum conductivity is Cahill's estimate of what vibrations alone would carry in the same solid fully disordered, at high temperature, and isn't the crystal's.", "An elastically stable crystal can still have unstable vibrations.", "The values leave out spin–orbit coupling."], "structure": {"cell": {"a": 5.896, "b": 5.936, "c": 5.868}, "sites": [["Pt", "4a", 0.003, 0.2498, 0], ["Ge", "4a", 0.1132, 0.1317, 0.3864], ["S", "4a", 0.1136, 0.637, 0.1109]], "relaxed_in": "r²SCAN", "starting_structure": "a calculated one from the Materials Project"}, "values": {"bulk_modulus_GPa": 147, "shear_modulus_GPa": 86.4, "young_modulus_GPa": 217, "poisson_ratio": 0.25, "elastically_stable": true, "elastic_constants_GPa": {"C11": 300, "C12": 72.2, "C13": 70.8, "C22": 299, "C23": 66.5, "C33": 307, "C44": 70.7, "C55": 69.9, "C66": 71.6}, "density_g_per_cm3": 9.7, "hydrostatic_bulk_modulus_GPa": 147, "bulk_modulus_bounds_GPa": [147, 147], "shear_modulus_bounds_GPa": [83.8, 88.9], "universal_anisotropy_index": 0.3, "bulk_over_shear_modulus": 1.71, "young_moduli_along_x_y_z_GPa": [273, 274, 282], "linear_compressibilities_along_x_y_z_per_TPa": [2.25, 2.3, 2.24], "longitudinal_sound_speed_km_per_s": 5.2, "transverse_sound_speed_km_per_s": 2.98, "mean_sound_speed_km_per_s": 3.32, "debye_temperature_K": 383, "minimum_lattice_thermal_conductivity_W_per_m_K": 0.94}, "ground_state": {"method": "r²SCAN", "program": "dft", "energy_above_hull_meV_per_atom": 0, "magnetic_order": "none"}, "notes_on_the_results": {"notes": ["The remaining notes are on the crystal's structure and ground state.", "At its size, the gap in r²SCAN is typically 20 to 40% too narrow, by our tests, and can be under half the real one."]}, "run_times": {"this_property": ["r²SCAN relaxation in a fixed cell for the elastic constants, 6 runs (12 atoms, 96 k-points): from 13 s (4 steps) to 21 s (5 steps) on 16 vCPUs (AMD EPYC), summing to 1.7 min."]}}